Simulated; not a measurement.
{"material": "amorphous B₃₇Li₃₂Al₃₁ oxide", "family": "silicate glasses and oxynitrides", "design": {"base": "B", "second": "Al", "second_percent": 31, "third": "Li", "third_percent": 32, "fourth": null, "fourth_percent": 0, "nitrogen": 0}, "nominal_atomic_percent": {"Al": 14.22, "B": 16.97, "Li": 14.68, "O": 54.13}, "method": "One cell of this glass, which learned potentials quenched from the melt and DFT then relaxed. One cell's values scatter about the glass's. Springs kept the hot anions from pairing. So fast a quench leaves more disorder than a real glass has, and the composition may really crystallise or unmix. VASP then calculated the cells in r²SCAN+rVV10 at one k-point, without spin. A cell counts as relaxed if no force is over 0.15 eV/Å. A learned potential proposes how the ions follow a strain or a field, and directions in which it slides are pinned. That can leave one cell's modulus a fifth too high. The moduli are Voigt's averages, an upper bound. Neighbours are counted within 1.32 times the cation's usual distance to its three nearest anions, and their means are over the cations. The mean bond length averages each kind of bond's median. The formation energy is from the elements' crystals and molecules, whose runs had their own cutoff and k-meshes, with no correction. The electrons' responses are plain r²SCAN's. The spectrum is of independent electrons on a finer mesh, with the empty bands raised by HSE06's shift. Tauc's line is fitted where α is 30,000 to 200,000 per cm, and no gap is given where it ends well below the cells' lowest transitions. The index is at 633 nm, from ε∞ in a finite field, with that spectrum's dispersion.", "check_against_measurements": {"summary": "Against measurements on dense films and bulk glasses of oxides and oxynitrides, this method's mean error, and its root-mean-square error in a change, were: density 1% low and 5% (45 cases); Young's modulus 18% low and 21% (29 cases); index 1% high and 3% (34 cases); dielectric constant κ 3% low and 37% (76 cases); Tauc gap 13% low and 23% (31 cases, and 1 with no value). Over amorphous materials of all sorts, they were 1% high and 2% for 50 bond lengths, and 1% high and 13% for 53 coordination numbers. No formation energy or thermal conductivity was compared.", "properties": {"density": {"bar": "met", "least_change_taken_as_resolved": "12%"}, "Young's modulus": {"bar": "missed, with an error in a change of 21% (23% among films), against a bar of 11% and 64% for predicting no change", "least_change_taken_as_resolved": "26%"}, "refractive index": {"bar": "missed, with an error in a change of 4.1% among films, against a bar of 3.5% and 19% for predicting no change", "least_change_taken_as_resolved": "7%"}, "dielectric constant κ": {"bar": "missed, with an error in a change of 37% (45% among films), against a bar of 15% and 90% for predicting no change", "least_change_taken_as_resolved": "57%"}, "Tauc gap": {"bar": "missed, with an error in a change of 23%, against a bar of 9% and 39% for predicting no change", "least_change_taken_as_resolved": "26%"}, "mean bond length": {"bar": "missed, with an error in a change of 2.7% among films, against a bar of 2% and 22% for predicting no change", "least_change_taken_as_resolved": "4%"}, "mean coordination number": {"bar": "missed, with an error in a change of 13% (15% among films), against a bar of 10% and 69% for predicting no change", "least_change_taken_as_resolved": "17%"}}}, "atoms_in_the_cell": {"Al": 14, "B": 17, "Li": 15, "O": 54}, "density_g_per_cm3": 2.28, "youngs_modulus_gpa": 61.589, "mean_coordination": 3.804, "mean_bond_length_angstrom": 1.74, "formation_energy_ev_per_atom": -2.741, "static_dielectric_constant": 5.686, "refractive_index": 1.547, "tauc_gap_ev": 6.623, "bulk_modulus_gpa": 50.311, "shear_modulus_gpa": 23.762, "electronic_dielectric_constant": 2.363, "hse06_gap_between_levels_at_gamma_ev": 6.22, "failures": [], "structure_from_the_learned_potential": {"cubic_cell_side_angstrom": 10.367, "positions_angstrom": {"Al": [[7.87, 4.13, 3.866], [2.914, 9.119, 8.208], [8.378, 5.071, 0.575], [3.229, 5.474, 3.146], [6.745, 4.259, 8.921], [5.084, 2.949, 2.915], [3.859, 3.986, 7.832], [2.683, 6.846, 9.761], [5.902, 7.203, 9.909], [7.019, 1.113, 4.21], [4.603, 7.899, 1.84], [0.986, 9.018, 5.852], [7.859, 8.325, 0.966], [4.675, 2.545, 10.327]], "B": [[5.121, 0.393, 8.7], [10.321, 7.318, 0.536], [7.133, 0.638, 7.135], [4.225, 6.608, 7.631], [8.697, 0.547, 1.845], [1.209, 9.376, 0.084], [3.24, 2.32, 6.489], [10.121, 2.695, 5.373], [1.028, 6.579, 4.464], [8.387, 9.178, 6.323], [0.237, 1.166, 0.258], [9.726, 7.378, 2.897], [7.689, 5.222, 6.471], [1.721, 0.962, 4.936], [0.388, 5.154, 9.874], [2.922, 4.384, 0.364], [4.741, 0.165, 2.924]], "Li": [[10.175, 4.763, 7.057], [8.28, 6.974, 8.716], [1.54, 3.01, 9.192], [5.268, 4.411, 5.492], [7.04, 8.564, 3.827], [7.788, 10.133, 9.375], [8.622, 7.053, 5.434], [3.19, 0.573, 1.145], [0.751, 5.205, 2.174], [0.838, 1.353, 7.616], [2.862, 8.573, 3.872], [9.462, 3.063, 8.706], [7.476, 2.904, 1.198], [9.963, 2.013, 3.16], [6.171, 8.537, 7.346]], "O": [[4.193, 1.409, 2.847], [5.41, 7.022, 8.125], [8.036, 10.126, 0.986], [6.629, 2.788, 3.815], [2.55, 2.68, 7.661], [6.985, 1.147, 5.931], [9.745, 1.37, 1.35], [4.064, 9.548, 2.225], [4.206, 7.266, 0.218], [1.612, 9.749, 7.306], [4.344, 4.294, 3.667], [8.606, 8.074, 2.678], [0.896, 6.531, 10.025], [8.153, 10.094, 7.397], [8.02, 4.569, 2.207], [7.422, 5.312, 5.091], [1.647, 7.495, 5.249], [0.151, 1.699, 9.433], [8.421, 0.799, 3.159], [0.033, 8.732, 0.199], [8.041, 3.567, 9.865], [5.891, 10.251, 3.613], [2.311, 8.782, 9.889], [3.069, 7.338, 8.025], [4.555, 0.869, 9.846], [6.285, 7.724, 1.487], [7.336, 8.549, 5.769], [7.164, 8.405, 9.565], [6.851, 5.703, 9.95], [10.196, 4.655, 0.636], [4.526, 9.769, 7.979], [8.957, 6.892, 0.309], [3.817, 7.098, 3.136], [2.819, 1.362, 5.617], [1.633, 10.031, 4.528], [4.047, 5.481, 6.928], [0.324, 7.121, 1.935], [2.657, 5.114, 1.473], [10.08, 2.797, 6.69], [9.651, 8.904, 5.968], [4.386, 2.991, 6.36], [2.995, 3.014, 0.323], [5.658, 2.97, 1.273], [6.913, 4.376, 7.195], [3.051, 5.044, 9.501], [1.63, 5.495, 3.93], [5.141, 3.538, 8.976], [1.344, 0.303, 0.53], [10.03, 6.814, 4.138], [6.357, 0.894, 8.28], [0.661, 1.811, 4.69], [8.676, 5.981, 7.026], [0.46, 4.538, 8.718], [9.343, 3.333, 4.428]]}}, "structure_relaxed_by_dft": {"cubic_cell_side_angstrom": 10.367, "positions_angstrom": {"Al": [[7.861, 4.135, 3.863], [2.922, 9.129, 8.207], [8.371, 5.076, 0.573], [3.227, 5.46, 3.156], [6.736, 4.255, 8.927], [5.085, 2.951, 2.919], [3.861, 3.978, 7.829], [2.676, 6.847, 9.742], [5.893, 7.198, 9.912], [7.02, 1.111, 4.216], [4.591, 7.886, 1.839], [0.996, 9.014, 5.852], [7.851, 8.322, 0.96], [4.67, 2.543, 10.334]], "B": [[5.133, 0.397, 8.709], [10.323, 7.331, 0.535], [7.151, 0.658, 7.14], [4.22, 6.599, 7.625], [8.701, 0.539, 1.855], [1.215, 9.387, 0.074], [3.261, 2.314, 6.475], [10.107, 2.693, 5.371], [1.033, 6.569, 4.472], [8.407, 9.195, 6.335], [0.233, 1.17, 0.258], [9.728, 7.38, 2.9], [7.682, 5.227, 6.472], [1.725, 0.965, 4.925], [0.384, 5.161, 9.863], [2.92, 4.378, 0.367], [4.736, 0.161, 2.926]], "Li": [[10.182, 4.758, 7.032], [8.285, 6.967, 8.705], [1.542, 3.004, 9.178], [5.279, 4.422, 5.501], [7.027, 8.552, 3.836], [7.814, 10.14, 9.379], [8.628, 7.065, 5.439], [3.192, 0.584, 1.153], [0.746, 5.198, 2.175], [0.809, 1.325, 7.611], [2.843, 8.575, 3.848], [9.439, 3.059, 8.682], [7.477, 2.9, 1.205], [9.963, 2.019, 3.157], [6.194, 8.542, 7.411]], "O": [[4.194, 1.412, 2.84], [5.405, 7.001, 8.132], [8.043, 10.119, 0.985], [6.635, 2.782, 3.802], [2.558, 2.671, 7.649], [6.996, 1.165, 5.935], [9.754, 1.364, 1.362], [4.054, 9.535, 2.233], [4.194, 7.246, 0.219], [1.62, 9.761, 7.301], [4.348, 4.289, 3.684], [8.597, 8.064, 2.676], [0.899, 6.537, 10.021], [8.191, 10.127, 7.403], [8.011, 4.581, 2.207], [7.412, 5.313, 5.089], [1.653, 7.488, 5.255], [0.127, 1.689, 9.425], [8.423, 0.787, 3.171], [0.035, 8.745, 0.195], [8.033, 3.564, 9.868], [5.888, 10.251, 3.619], [2.314, 8.783, 9.881], [3.07, 7.349, 8.016], [4.568, 0.865, 9.861], [6.272, 7.726, 1.468], [7.34, 8.57, 5.795], [7.154, 8.405, 9.548], [6.851, 5.702, 9.952], [10.185, 4.666, 0.627], [4.535, 9.773, 7.982], [8.954, 6.899, 0.314], [3.808, 7.085, 3.138], [2.833, 1.379, 5.581], [1.633, 10.026, 4.526], [4.029, 5.472, 6.92], [0.335, 7.134, 1.936], [2.655, 5.091, 1.488], [10.061, 2.79, 6.692], [9.664, 8.898, 5.972], [4.414, 2.982, 6.366], [2.987, 3.001, 0.315], [5.651, 2.989, 1.276], [6.905, 4.386, 7.203], [3.041, 5.042, 9.5], [1.627, 5.478, 3.938], [5.134, 3.536, 8.982], [1.356, 0.316, 0.518], [10.031, 6.813, 4.14], [6.37, 0.898, 8.288], [0.656, 1.811, 4.691], [8.678, 5.987, 7.022], [0.451, 4.543, 8.706], [9.329, 3.333, 4.425]]}}, "run_times": ["melt and quench on the learned potential PET-MAD-S 1.6 (with VASP's single points, to correct its pressure), 6 runs (100 to 101 atoms): 2,918 to 7,652 s each on 4 vCPUs (AMD EPYC, Intel Xeon).", "r²SCAN+rVV10 relaxation in VASP, 6 runs (100 to 101 atoms): 212 to 447 s each on 16 vCPUs (AMD EPYC).", "r²SCAN response to a field in VASP, 4 runs (100 to 101 atoms): 624 to 2,406 s each on 16 vCPUs (AMD EPYC, Intel Xeon).", "r²SCAN+rVV10 force constants in VASP, 4 runs (100 to 101 atoms): 475 to 832 s each on 16 vCPUs (AMD EPYC).", "r²SCAN+rVV10 elastic constants in VASP, 6 runs (100 to 101 atoms): 535 to 978 s each on 16 vCPUs (AMD EPYC, Intel Xeon).", "HSE06 levels in VASP, 4 runs (100 to 101 atoms): 70 to 147 s each on 16 vCPUs (AMD EPYC, Intel Xeon).", "r²SCAN optical spectrum in VASP, 4 runs (100 to 101 atoms): 249 to 587 s each on 16 vCPUs (AMD EPYC, Intel Xeon)."]}